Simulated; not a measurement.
{"formula": "Y5HfSb6", "space_group": "C2/m", "property": "Mössbauer parameters", "of": {"nucleus": "121Sb"}, "method": {"name": "r²SCAN+rVV10", "program": "dft", "known_error": "In our tests its isomer shifts missed 16 measured ones by 0.5 mm/s on average, and its quadrupole couplings missed 83 measured ones of various elements, three of them Sb's, by 10% in the median."}, "notes": ["The parameters are for atoms at rest. Velocities are for the γ ray of 37.13 keV. The coupling is eQVzz, for the ground level's tabulated quadrupole moment Q of −543 mb (Stone, IAEA, INDC(NDS)-0833, 2021). A site's number counts its element's sites in the structure's order.", "The isomer shift is against InSb, from the density at the nucleus by a straight line that is fitted to the measured shifts of 16 sites. In our tests that line put InSb itself at +0.47 mm/s, and not at zero. How well it ranks similar crystals hasn't been tested.", "Spin–orbit coupling is left out, which can move the gradients at and beside Hf and Sb. In our tests it moved some heavy elements' by next to nothing, and Bi's in Bi₂Se₃ by over half."], "structure": {"cell": {"a": 7.469, "b": 12.949, "c": 7.472, "beta": 109.49}, "sites": [["Y", "2a", 0, 0, 0], ["Y", "4g", 0, 0.3285, 0], ["Y", "4h", 0, 0.1651, 0.5], ["Hf", "2d", 0, 0.5, 0.5], ["Sb", "4i", 0.2608, 0, 0.7465], ["Sb", "8j", 0.2414, 0.3386, 0.7419]], "relaxed_in": "r²SCAN+rVV10", "starting_structure": "a calculated one from the Alexandria database"}, "values": {"sites": {"Sb1": {"isomer_shift_mm_per_s": 1.55, "quadrupole_coupling_mm_per_s": -1.74, "Vzz_1e21_V_per_m2": 3.96, "asymmetry": 0.18, "Vzz_axis": "along its bonds to Hf and Y"}, "Sb2": {"isomer_shift_mm_per_s": 1.56, "quadrupole_coupling_mm_per_s": -1.49, "Vzz_1e21_V_per_m2": 3.4, "asymmetry": 0.17, "Vzz_axis": "along its bonds to Hf and Y"}}, "mean_isomer_shift_mm_per_s": 1.56}, "ground_state": {"method": "r²SCAN+rVV10", "program": "dft", "energy_above_hull_meV_per_atom": 27, "magnetic_order": "none"}, "notes_on_the_results": {"notes": ["By Löwdin's projections, Sb1's valence shell holds 1.52 s and 3.97 p electrons, of which the p orbital along the axis of Vzz holds 1.31 electrons, and the two across it 1.33 each on average; Sb2's valence shell holds 1.52 s and 3.97 p electrons, of which the p orbital along the axis of Vzz holds 1.31 electrons, and the two across it 1.33 each on average. These counts move charge from anions to cations, so they compare only between sites with like neighbours, and to about 0.03 electron. In our tests an imbalance of under 0.2 electron followed the gradient poorly. In a few test crystals an s electron was worth about −19 mm/s of shift, and a p electron +1."]}, "run_times": {"this_property": ["r²SCAN+rVV10 single point with electric field gradients, 2 runs (12 atoms): 19 s (288 k-points) and 49 s (576 k-points) on 16 vCPUs (AMD EPYC).", "r²SCAN+rVV10 single point (12 atoms, 288 k-points): 28 s on 16 vCPUs (AMD EPYC).", "Together these used 26 vCPU-minutes."]}}